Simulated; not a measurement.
{"formula": "Ca5Cd3Br16", "space_group": "Cm", "property": "relaxed structure and formation energy", "method": {"name": "r²SCAN+rVV10", "program": "dft"}, "notes": ["A learned potential took the relaxation's first steps, and DFT finished it. No distortion of lower symmetry was looked for, except any that an order of spins or orbitals brings, so the crystal may be unstable against one.", "The hull is built from a list of measured and predicted phases of these elements, in the same method. Most of those were relaxed by a learned potential and then loosely by DFT, which in a few left the potential's cell as it was.", "A label such as Ca1 counts that element's sites, in the structure's order.", "The formation energy is relative to fcc Ca, hcp Cd and solid Br₂.", "Our list of phases has no other structure of this formula, so none was compared.", "The gap of a halide in r²SCAN+rVV10 is typically 25 to 35% too narrow, by our tests."], "values": {"formation_energy_eV_per_atom": -1.813, "energy_above_hull_meV_per_atom": 17, "cohesive_energy_eV_per_atom": 3.43, "band_gap_eV": 3.72, "gap_is_direct": true, "least_direct_gap_eV": 3.72, "density_g_per_cm3": 4.0, "volume_Å3_per_atom": 31.39, "magnetic_order": "none", "dimensions_of_bonding": 3, "is_polar": true, "nearest_neighbours_Å": {"Cd–Br": 2.77, "Ca–Br": 2.85}, "neighbours": {"Ca1, Ca2, Ca3 and Ca4": "6 Br at 2.85 to 2.91 Å [CaBr₆ octahedron, angles 85 to 97°]", "Cd1 and Cd2": "6 Br at 2.77 to 2.81 Å [CdBr₆ octahedron, angles 85 to 94°]", "Br1, Br2, Br5 and Br6": "2 Cd at 2.80 to 2.81 Å and 1 Ca at 2.87 to 2.90 Å", "Br3 and Br8": "3 Ca at 2.85 to 2.91 Å", "Br4, Br7, Br9, Br10, Br11 and Br12": "1 Cd at 2.77 to 2.80 Å and 2 Ca at 2.86 to 2.91 Å"}, "lowest_mixture_of_other_formulas": [{"formula": "CaBr2", "space_group": "R-3m", "share_of_atoms": 0.625, "formation_energy_eV_per_atom": -2.298, "structure_is_from": "Alexandria"}, {"formula": "CdBr2", "space_group": "P6_3mc", "share_of_atoms": 0.375, "formation_energy_eV_per_atom": -1.048, "structure_is_from": "the Materials Project"}], "energy_above_that_mixture_meV_per_atom": 17}, "structure": {"cell": {"a": 14.147, "b": 8.183, "c": 13.015, "beta": 90.71}, "sites": [["Ca", "2a", 0, 0, 0], ["Ca", "2a", 0.1693, 0, 0.7381], ["Ca", "2a", 0.5017, 0, 0.2338], ["Ca", "4b", 0.4167, 0.2488, 0.4995], ["Cd", "2a", 0.6634, 0, 0.4977], ["Cd", "4b", 0.248, 0.2474, 0.9987], ["Br", "2a", 0.1726, 0, 0.1216], ["Br", "2a", 0.3294, 0, 0.8795], ["Br", "2a", 0.3393, 0, 0.3691], ["Br", "2a", 0.5055, 0, 0.6242], ["Br", "2a", 0.673, 0, 0.1177], ["Br", "2a", 0.8256, 0, 0.8819], ["Br", "2a", 0.8262, 0, 0.3793], ["Br", "2a", 0.9939, 0, 0.628], ["Br", "4b", 0.0836, 0.259, 0.3729], ["Br", "4b", 0.0883, 0.2443, 0.8736], ["Br", "4b", 0.2492, 0.2617, 0.6219], ["Br", "4b", 0.4094, 0.2579, 0.1237]], "relaxed_in": "r²SCAN+rVV10", "before_relaxation": {"source": "a calculated one from the Alexandria database", "space_group": "Cm", "cell": {"a": 14.469, "b": 8.367, "c": 13.354, "beta": 90.84}, "sites": [["Ca", "2a", 0, 0, 0], ["Ca", "2a", 0.1681, 0, 0.7367], ["Ca", "2a", 0.5002, 0, 0.2339], ["Ca", "4b", 0.4165, 0.2477, 0.5], ["Cd", "2a", 0.663, 0, 0.4985], ["Cd", "4b", 0.2466, 0.2471, 0.9998], ["Br", "2a", 0.1719, 0, 0.1187], ["Br", "2a", 0.3239, 0, 0.8801], ["Br", "2a", 0.3431, 0, 0.3704], ["Br", "2a", 0.5057, 0, 0.6205], ["Br", "2a", 0.6703, 0, 0.1159], ["Br", "2a", 0.8246, 0, 0.8884], ["Br", "2a", 0.8258, 0, 0.3858], ["Br", "2a", 0.9957, 0, 0.6235], ["Br", "4b", 0.0805, 0.2653, 0.3736], ["Br", "4b", 0.0893, 0.2373, 0.874], ["Br", "4b", 0.2489, 0.2581, 0.6194], ["Br", "4b", 0.4105, 0.2558, 0.1206]]}}, "notes_on_the_results": {"notes": ["Through its 6 Br, each Ca shares edges with 1 to 3 Ca and 1 to 4 Cd, and corners with 2 to 4 Ca (Ca–Br–Ca 126 to 128°) and 0 to 4 Cd. Through its 6 Br, Cd1 shares edges with 5 Ca, and corners with 2 Ca. Through its 6 Br, Cd2 shares edges with 3 Ca and 2 Cd, and corners with 2 Ca.", "The CaBr₂ in the mixture lies 7 meV per atom below a measured form, which is in space group Pnnm (COD 4031227).", "No moments survive from a start with parallel spins.", "The band gap is direct, at Γ."], "on_the_method": {"known_error": "On compounds with a large volume per atom in our tests, it missed measured formation enthalpies by 0.06 eV per atom and volumes by 1.7% on average. Its competing phases and elements may have used any of our builds. Put on one zero, their energies agreed within 0.13 meV per atom in nine of ten, but about one magnetic run in fifty ended in another state."}}, "run_times": {"relaxation_and_ground_state": ["The learned potential PET-MAD, first guess at the structure, which DFT may not use (24 atoms): 13 s on 4 vCPUs (AMD EPYC).", "r²SCAN+rVV10 single point, 2 runs (24 atoms): 26 s (18 k-points, spin-polarised) and 33 s (64 k-points) on 16 vCPUs (Intel Xeon).", "r²SCAN+rVV10 relaxation (24 atoms, 18 k-points, 5 steps): 24 s on 16 vCPUs (Intel Xeon).", "r²SCAN+rVV10 single point with band energies, 3 runs (24 atoms, 18 k-points): from 6 s (bands at 5 k-points) to 60 s (bands at 58 k-points) on 16 vCPUs, summing to 1.8 min.", "Together these used 51 vCPU-minutes."]}}